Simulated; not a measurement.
{"formula": "Ca4AuBi", "space_group": "P2_1/m", "property": "Mössbauer parameters", "of": {"nucleus": "197Au"}, "method": {"name": "r²SCAN", "program": "dft", "known_error": "Those of linear gold(I) were 11 to 38% too small, and those of square-planar gold(III) up to 1.9 mm/s off, most of all where the measured one is near zero."}, "notes": ["Spin–orbit coupling is left out, which can move the gradients at and beside Au and Bi. In our tests it moved some heavy elements' by next to nothing, and Bi's in Bi₂Se₃ by over half.", "The line was fitted to shifts from −1.47 to +2.45 mm/s, so one outside that range may be further off."], "caution": "The crystal's structure or ground state is in some doubt; see the notes after the results.", "structure": {"cell": {"a": 5.722, "b": 7.286, "c": 8.977, "beta": 98.07}, "sites": [["Ca", "2e", 0.1469, 0.25, 0.0644], ["Ca", "2e", 0.7946, 0.25, 0.6329], ["Ca", "4f", 0.3371, 0.5088, 0.756], ["Au", "2e", 0.6394, 0.25, 0.9562], ["Bi", "2e", 0.2405, 0.25, 0.4309]], "relaxed_in": "r²SCAN", "starting_structure": "a calculated one from the Alexandria database"}, "values": {"sites": {"Au": {"isomer_shift_mm_per_s": null, "quadrupole_splitting_mm_per_s": -2.53, "Vzz_1e21_V_per_m2": -23.2, "asymmetry": 0.38, "Vzz_axis": "along c"}}}, "ground_state": {"method": "r²SCAN", "program": "dft", "energy_above_hull_meV_per_atom": 89, "magnetic_order": "none"}, "notes_on_the_results": {"notes": ["The parameters are for atoms at rest. Velocities are for the γ ray of 77.3 keV. The splitting has the sign of eQVzz, for the ground level's tabulated quadrupole moment Q of +547 mb (Stone, IAEA, INDC(NDS)-0833, 2021).", "At Au the isomer shift comes out as +6.79 mm/s.", "By Löwdin's projections in the DFT code, Au's d orbitals hold 9.65 electrons, and dxy + dx²−y² − (dxz + dyz)/2 − dz² is +0.02, with z along the axis of Vzz. These counts move charge from anions to cations, so they compare only between sites with like neighbours, and to about 0.03 electron. A positive imbalance makes Vzz more positive, but uneven p orbitals, which aren't counted, often outweigh it.", "The isomer shift is against a source in Pt, from the density at the nucleus by a straight line that is fitted to the measured shifts of 12 sites. It misses those by nearly a fifth of their range, so the shift isn't given as a value.", "The remaining notes are on the crystal's structure and ground state.", "Started from a learned potential's guess instead, DFT relaxes the crystal into another form, with space group P2_1/m and 32.78 Å³ per atom, which is 15 meV per atom lower, and which the energy above the hull doesn't count."]}, "run_times": {"this_property": ["r²SCAN single point with electric field gradients (12 atoms, 528 k-points): 3.6 min on 4 vCPUs (Intel Xeon).", "r²SCAN single point with electric field gradients on a coarser k-mesh as a check (12 atoms, 270 k-points): 2.2 min on 4 vCPUs (Intel Xeon).", "r²SCAN single point (12 atoms, 270 k-points): 28 s on 16 vCPUs (AMD EPYC).", "Together these used 31 vCPU-minutes."]}}